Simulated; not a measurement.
{"formula": "K2Li14Zr3O14", "space_group": "Immm", "property": "lattice thermal conductivity", "of": {"temperature_K": 300}, "method": {"name": "the phonons' Boltzmann equation with three-phonon, four-phonon and isotope scattering, and wave-like tunnelling between branches, on forces from r²SCAN", "program": "The DFT code, phono3py 4.13 and FourPhonon 1.3, with our own scripts for the force constants", "known_error": "In our test of r²SCAN near 300 K on 7 crystals with such strongly damped phonons, it was typically a factor of 1.4 from the measured value, and mostly too low."}, "notes": ["The conductivity is a mean over directions, for the perfect lattice as it is at 0 K, whether or not that survives to this temperature.", "The force constants were fitted to the forces in 44 randomly displaced supercells, with Born charges found by perturbation theory with r²SCAN.", "The strongest bonds set the cubic forces' share, which says little of a loosely held atom.", "The carriers' medians are weighted by the heat that each mode carries, and that of the free path needn't be the product of the other two. These medians follow whichever modes still carry the heat, so more scattering can raise them.", "Branches are counted from the lowest at each wavevector.", "The phonons' mesh has 150 wavevectors, and a listed mode's share of the heat is that of all its equivalent wavevectors together. The modes nearest Γ also stand for the longer waves that the mesh misses, so their shares, and those of the lowest frequencies, depend on the mesh.", "Tunnelling between branches is in the conductivity, and is left out of the shares of the heat and of the medians.", "An element's sites are numbered in the order in which the structure lists them.", "Wavevectors q are in the reciprocal axes of the conventional cell.", "The remaining notes are on the crystal's structure and ground state.", "The gap in r²SCAN is typically 20 to 30% too narrow, by our tests."], "caution": "Some of these results are doubtful; see the notes after them.", "values": {"conductivity_W_per_m_K": 2.7, "conductivity_by_axis_W_per_m_K": {"a": 2.9, "b": 2.8, "c": 2.4}, "isotopically_pure_conductivity_W_per_m_K": 2.7, "conductivity_in_100_nm_grains_W_per_m_K": 2.1, "conductivity_by_axis_within_one_100_nm_grain_W_per_m_K": {"a": 2.2, "b": 2.3, "c": 1.8}, "frequency_below_which_heat_is_carried_in_100_nm_grains_cm-1": {"50%": 70, "90%": 322}, "percent_of_heat_by_the_lowest_three_branches_in_100_nm_grains": 52, "lattice_thermal_diffusivity_mm2_per_s": 0.93, "isochoric_heat_capacity_MJ_per_m3_K": 2.87, "heat_carriers": {"median_free_path_nm": 23, "median_speed_km_per_s": 3.5, "median_lifetime_ps": 5.9, "percent_of_heat_capacity_that_carries_half_the_heat": 0.27}, "frequency_below_which_heat_is_carried_cm-1": {"50%": 56, "90%": 251}, "percent_of_heat_by_frequency_cm-1": {"0 to 50": 35, "50 to 100": 38, "100 to 150": 11, "150 to 200": 4, "200 to 250": 2, "250 to 300": 2, "300 to 350": 2, "350 to 400": 2, "over 400": 4}, "percent_of_heat_by_branch": {"1": 14, "2": 41, "3": 9, "4": 7, "5": 1, "6": 2, "7 to 99": 26}, "modes_that_carry_the_most_heat": [{"branch": 2, "at": "q = (1/5, 0, 0)", "equivalent_wavevectors": 2, "frequency_cm-1": 42, "speed_km_per_s": 4.3, "lifetime_ps": 37, "percent_of_heat": 10.9}, {"branch": 2, "at": "q = (0, 0, 1/3)", "equivalent_wavevectors": 2, "frequency_cm-1": 40, "speed_km_per_s": 4.2, "lifetime_ps": 34, "percent_of_heat": 9.2}, {"branch": 3, "at": "q = (0, 1/5, 0)", "equivalent_wavevectors": 2, "frequency_cm-1": 56, "speed_km_per_s": 6.0, "lifetime_ps": 10.0, "percent_of_heat": 5.0}, {"branch": 2, "at": "q = (0, 1/5, 1/3)", "equivalent_wavevectors": 4, "frequency_cm-1": 50, "speed_km_per_s": 3.7, "lifetime_ps": 15, "percent_of_heat": 5.0}, {"branch": 2, "at": "q = (1/5, 1/5, 0)", "equivalent_wavevectors": 4, "frequency_cm-1": 51, "speed_km_per_s": 3.6, "lifetime_ps": 14, "percent_of_heat": 4.4}, {"branch": 1, "at": "q = (1/5, 1/5, 0)", "equivalent_wavevectors": 4, "frequency_cm-1": 51, "speed_km_per_s": 3.5, "lifetime_ps": 11, "percent_of_heat": 3.6}, {"branch": 4, "at": "q = (0, 0, 1/3)", "equivalent_wavevectors": 2, "frequency_cm-1": 62, "speed_km_per_s": 6.6, "lifetime_ps": 5.6, "percent_of_heat": 3.6}, {"branch": 2, "at": "q = (1/5, 1/5, 1/3)", "equivalent_wavevectors": 8, "frequency_cm-1": 60, "speed_km_per_s": 3.5, "lifetime_ps": 6.0, "percent_of_heat": 3.4}], "heat_capacity_weighted_anharmonic_linewidth_percent_of_frequency": 4.1, "cubic_forces_at_classical_thermal_displacements_percent_of_harmonic": 18, "four_phonon_percent_of_heat_carrying_phonons_scattering": 13, "tunnelling_percent_of_conductivity": 27}, "structure": {"cell": {"a": 7.25, "b": 7.773, "c": 12.468}, "sites": [["K", "4e", 0.2623, 0, 0], ["Li", "4g", 0, 0.3458, 0], ["Li", "8l", 0, 0.3581, 0.2706], ["Li", "16o", 0.2274, 0.3411, 0.1354], ["Zr", "2c", 0.5, 0.5, 0], ["Zr", "4i", 0, 0, 0.2277], ["O", "4f", 0.2121, 0.5, 0], ["O", "8l", 0, 0.1799, 0.3721], ["O", "8l", 0, 0.2093, 0.129], ["O", "8m", 0.2863, 0, 0.2453]], "relaxed_in": "r²SCAN", "starting_structure": "a measured one from the Crystallography Open Database"}, "ground_state": {"method": "r²SCAN", "program": "dft", "energy_above_hull_meV_per_atom": 0, "magnetic_order": "none"}, "notes_on_the_results": {"notes": ["The conductivity would be 19% higher without four-phonon scattering, and unchanged in the relaxation-time approximation.", "Our own correction for the longest sound waves, which phono3py's mesh samples poorly, gives 16% of the conductivity.", "The grains' walls are taken to scatter every phonon. The conductivity in grains includes 0.73 W/(m K) of tunnelling, which was calculated again with the walls' scattering added to the modes' widths. The values by axis within one grain include tunnelling.", "Tunnelling isn't calculated again for the mean values without four-phonon scattering and with one isotope of each element, but is held at 0.73 W/(m K).", "By the fitted force constants, the lowest optical mode at Γ is 48 cm⁻¹, moving the atoms mostly along b, with 73% of its kinetic energy on K, 14% on Li (13% on Li3) and 13% on O; and the lowest mode of the waves that double the cell, at q = (1/2, 0, 1/2), is 56 cm⁻¹, moving the atoms mostly along b, with 72% of its kinetic energy on K, 12% on O and 12% on Li. A mode can be low because its atoms are heavy, so these shares needn't show which atom is held most loosely.", "At 300 K its phonons are strongly damped. Heat then also shifts their frequencies, which is left out, and can change the value by a third or more.", "A separate calculation of its harmonic spectrum, by frozen waves, found no imaginary mode at its own wavevectors."]}, "run_times": {"this_property": ["Drawing of randomly displaced supercells: 3 s on 4 vCPUs (AMD EPYC).", "r²SCAN single point, 46 runs: from 7 s (132 atoms, 2 k-points) to 39 s (165 atoms, 9 k-points) on 16 vCPUs (AMD EPYC), summing to 9.7 min.", "r²SCAN single point, 2 runs (99 atoms, 2 k-points): 14 to 15 s each on 4 vCPUs (AMD EPYC).", "r²SCAN DFPT permittivity and Born charges with their ground state (33 atoms, 32 k-points, further k-points of its own for the field's response): 18 s on 16 vCPUs (AMD EPYC).", "phono3py and FourPhonon, phonon Boltzmann transport with three-phonon scattering and randomly sampled four-phonon processes, after a fit of force constants to given forces (33 atoms, 150 three-phonon q-points): 8.1 min on 16 vCPUs (Intel Xeon).", "Together these used 4.9 vCPU-hours."]}}